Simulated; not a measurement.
{"step": "AlH2(N(CH3)2)* → AlH(N(CH3)2)* + H*", "face": "IrAl(110)", "about": "Part of a network of reactions for the thermal atomic layer deposition of IrAl on itself. The slab was cut from the crystal at rev-vdW-DF2's lattice (a = 3.006 Å), and is 6.5 Å thick, with its lowest 50% of atoms held and Al and Ir outermost. In rev-vdW-DF2 it had the lowest surface energy, by only 1 to 3%, of 8 endings of 5 low-index faces that aren't polar, each in its smallest cell, at chemical potentials midway between those of the film's equilibria with its two neighbouring solids. In rev-vdW-DF2's tests of this slab with Cl, CO and an adatom, a finer k-mesh than the energies' moved an energy of adsorption by up to 0.04 eV (2.2%), a wider cell (where the site was the same) by 0.02 eV (1.0%), and more held layers by 0.08 eV (4.1%), where the percentages are of those energies' mean size.", "method": "Plane-wave PAW DFT in our DFT code. rev-vdW-DF2 made the structures and vibrations, from starts that learned potentials proposed, and r²SCAN+rVV10, optB88-vdW and RPBE are single points on those structures. optB88-vdW is close kin to rev-vdW-DF2, so their agreement shows little, and RPBE has no dispersion, so it binds large fragments too weakly. A star marks what is adsorbed. Each fragment is alone in its cell on a clean face, where a film that grows is crowded and rough. Energies are electronic, with no zero-point energy unless they say so. The slab is Al32Ir32, with its lowest 32 atoms held, in a cell of 1.02 nm² by 25 Å, with a dipole correction. Its k-mesh is 2×2 shifted for structures and 3×3 for energies, which are extrapolated from a Gaussian smearing of 0.2 eV. Each energy had a search for lower electronic states. rev-vdW-DF2's also tested for a magnet, and the other methods have spin only where it found one. Wavenumbers are with the slab held still, so by the reduced mass the stretch of a bond to one of its atoms is too low, by up to about half where that atom is much the lighter. Reactants and products are each at their lowest found, and apart, from runs that aren't among those timed here. Free molecules and solids were relaxed in rev-vdW-DF2 too, in cells and meshes of their own, and each method has one cutoff for them and the slab. Atoms count as bonded within 1.22 times the sum of their covalent radii plus 0.1 Å, and hollows of different stacking aren't told apart.", "search": "The learned potential PET-MAD began 18 scans and 40 guesses with the bonds half made, and refined the lowest, which it also tried at 24 other places. Another learned potential climbed from 32 copies of the lowest tops. DFT tried 1 of the lowest paths, and a lower one may exist. Moves between sites and conformers are taken to be faster than the step. One calculator jumped between all these structures, which is the likely cause of any warning on its trajectory's energy.", "known_errors": ["Against 15 barriers of small molecules on Ru, Rh, Ir and NiAl, derived from measurements (three are those of functionals that match molecular beams, one of them RPBE), the mean absolute error was 0.41 eV (46% of the mean size) in rev-vdW-DF2, 0.50 (55%) in r²SCAN+rVV10, 0.35 (39%) in optB88-vdW and 0.16 (18%) in RPBE. On average rev-vdW-DF2 put the 7 from the gas 0.56 eV (77%) too low, the 5 splittings on the surface 0.29 eV (31%) too low and the 3 recombinations 0.28 eV (22%) too high. In rev-vdW-DF2, 29 differences between them of over 0.2 eV (0.87 on average) were 58% off, and 86% had the right sign. So rev-vdW-DF2 missed our pass mark (0.2 eV and 25%, with differences under 50% off and 85% right in sign). RPBE met it. Trends between faces are barely tested. No measured case had a halogen, a precursor or a large ligand, or was on Mo or a silicide.", "In all 26 whole reactions that were checked against tabulated enthalpies (of metal halides, carbonyls and RuO₄), all four methods put the way from the gaseous precursor to the film too far uphill, by a mean 1.6 to 1.9 eV a molecule (47% to 57% of the mean size). Their spread doesn't show this error, and how it's shared among the steps is unknown.", "A random 162 steps were searched again on PET-MAD alone, about three times as hard and from another seed. In rev-vdW-DF2 its top was over 0.1 eV lower (about 14% of a typical barrier) in 24, and that much higher in 11. Only 10 of the lower ones were converged saddles that lead to the products, and those were at most 0.5 eV lower.", "As a test of the program alone, VASP made r²SCAN+rVV10 single points on the same structures for 1099 steps of smaller fragments without spin. Its barriers differed from our DFT code's by a mean 0.004 eV (0.6% of their mean size), and by at most 0.03."], "outcome": "The top is a saddle that was converged on DFT's forces, with a negative curvature along its mode. DFT relaxations from its two sides gave the structures before and after it. Those could stop at 0.05 eV/Å, so either may be a shelf and no true minimum. The Al–H distance is already 2.08 Å in the minimum before this saddle, as such a bond is stretched in the reactant too.", "top_above_the_reactants_eV": {"rev-vdW-DF2": 0.13, "r²SCAN+rVV10": 0.15, "optB88-vdW": 0.15, "RPBE": 0.13, "range": "0.02 eV, 14% of their mean size (0.02 eV without RPBE)"}, "top_above_the_free_molecule_eV": {"rev-vdW-DF2": -3.53, "r²SCAN+rVV10": -4.13, "optB88-vdW": -3.32, "RPBE": -2.92, "range": "1.21 eV, 35% of their mean size (0.81 eV without RPBE)", "signs": "agree"}, "reaction_energy_eV": {"rev-vdW-DF2": -0.21, "r²SCAN+rVV10": -0.18, "optB88-vdW": -0.22, "RPBE": -0.21, "range": "0.04 eV, 20% of their mean size (0.04 eV without RPBE)", "signs": "agree"}, "rates": {"about": "By transition-state theory, at kT/h over the highest in free energy of the top and the two sides, with no tunnelling, diffusion or count of equivalent paths. Where two fragments meet, a constant is per site, and is to be multiplied by both coverages. The adsorbate's atoms vibrate harmonically on a rigid slab, with imaginary modes and those under 50 cm⁻¹ raised to that, which understates the entropy of what is loosely bound.", "°C": [200, 300, 400], "forward": {"rev-vdW-DF2_zero_point_change_to_the_top_eV": -0.06, "rev-vdW-DF2_prefactor_over_the_top_at_300_°C_per_s": "1.7e+13", "log10_rate_constant_per_s": {"rev-vdW-DF2": [12.4, 12.6, 12.8], "r²SCAN+rVV10": [12.2, 12.4, 12.6], "optB88-vdW": [12.2, 12.5, 12.6], "RPBE": [12.5, 12.7, 12.8], "range": [0.3, 0.3, 0.2], "range_without_RPBE": [0.2, 0.2, 0.2]}}, "backward": {"rev-vdW-DF2_zero_point_change_to_the_top_eV": -0.04, "rev-vdW-DF2_prefactor_over_the_top_at_300_°C_per_s": "4.4e+12", "log10_rate_constant_per_s": {"rev-vdW-DF2": [9.5, 10.0, 10.4], "r²SCAN+rVV10": [9.5, 10.1, 10.5], "optB88-vdW": [9.2, 9.8, 10.2], "RPBE": [9.4, 10.0, 10.4], "range": [0.3, 0.3, 0.3], "range_without_RPBE": [0.3, 0.3, 0.3]}}, "from_the_gas": {"about": "Of an ideal gas that is trapped at every collision, and then either leaves or takes this step, on 15 sites a nm².", "collisions_per_site_and_s_at_10_Pa": [9400.0, 8600.0, 7900.0], "log10_chance_per_collision": {"rev-vdW-DF2": [0.0, 0.0, 0.0], "r²SCAN+rVV10": [0.0, 0.0, 0.0], "optB88-vdW": [0.0, 0.0, 0.0], "RPBE": [0.0, 0.0, 0.0], "range": [0.0, 0.0, 0.0], "range_without_RPBE": [0.0, 0.0, 0.0]}}}, "in_rev-vdW-DF2": {"apart": {"AlH2(N(CH3)2)*": "Al to 2 Al and 2 Ir; H to 1 Ir (×2)", "AlH(N(CH3)2)*": "Al to 2 Al and 2 Ir; H to 1 Ir", "H*": "H to 1 Ir"}, "along_the_path": {"before": {"eV_against_the_top_on_the_structures_mesh": -0.15, "parting_Al1–H11_Å": 2.08, "bonded": "Al to 2 Al and 2 Ir; H to 1 Ir (×2)"}, "top": {"eV_against_the_top_on_the_structures_mesh": 0.0, "parting_Al1–H11_Å": 2.79, "bonded": "Al to 2 Al and 2 Ir; H to 1 Ir (×2)"}, "after": {"eV_against_the_top_on_the_structures_mesh": -0.03, "parting_Al1–H11_Å": 3.09, "bonded": "Al to 2 Al and 2 Ir; H to 2 Ir; H to 1 Ir"}}, "at_the_top": {"bonds_to_the_slab_Å": {"Al1–Ir(s)": [2.41, 2.48], "Al1–Al(s)": [2.86, 3.0], "H11–Ir(s)": [1.69], "H12–Ir(s)": [1.65]}, "own_bonds_Å": {"Al1–N6": 1.77, "C2–N6": 1.46, "N6–C7": 1.45}, "bader_charge_e": 0.94, "bader_charges_e": {"Al1": 2.07, "C2": 0.35, "N6": -1.43, "C7": 0.35}, "work_function_eV": {"clean": 5.22, "with_it": 4.46}, "d_band_centre_of_the_bonded_atoms_when_clean_eV": -1.69, "largest_move_of_a_slab_atom_Å": 0.19, "wavenumbers_cm-1": "414i 24 49 58 126 169 185 189 230 252 274 292 300 390 625 671 983 1054 1077 1124 1152 1266 1399 1422 1424 1431 1449 1470 1676 1924 2874 2879 2909 2919 2989 2994", "structure_Å": "Al1 0.00 0.00 1.83; C2 0.66 1.02 4.39; H3 -0.05 1.61 5.00; H4 1.21 1.71 3.74; H5 1.38 0.55 5.08; N6 -0.05 0.02 3.60; C7 -0.80 -0.92 4.42; H8 -0.14 -1.47 5.11; H9 -1.55 -0.39 5.03; H10 -1.33 -1.65 3.79; H11 1.82 1.98 1.10; H12 -0.75 -1.89 1.49; Al(s) -1.77 1.18 -0.09; Al(s) 1.85 -1.37 -0.10; Ir(s) 0.93 1.16 -0.07; Ir(s) -0.87 -1.35 -0.06"}}, "notes": ["No barrier was sought between the gas and its adsorbed state."], "doubts": ["Some of these results are doubtful; see the notes after them."], "notes_on_the_results": {"doubts": ["AlH(N(CH3)2)* is 0.31 eV higher in rev-vdW-DF2 in the lowest pose found with no bond past the usual limit."]}, "run_times": ["a search for a fragment's poses with the learned potential PET-MAD (76 atoms): 307 s on 16 vCPUs (AMD EPYC).", "a search for a step's saddles with the learned potential PET-MAD (76 atoms): 680 s on 16 vCPUs (AMD EPYC).", "rev-vdW-DF2 search for a saddle and its ends in our DFT code, with the learned potential PET-MAD choosing the steps, 4 runs (76 atoms): 101 to 183 s each on 16 vCPUs (AMD EPYC).", "rev-vdW-DF2 relaxation of a slab in our DFT code (64 atoms): 18 s on 16 vCPUs (AMD EPYC).", "rev-vdW-DF2 single point on a slab in our DFT code, with a search for lower electronic states, 3 runs (64 to 76 atoms): 13 to 168 s each on 16 vCPUs (AMD EPYC).", "r²SCAN+rVV10 single point on a slab in our DFT code, with a search for lower electronic states, 2 runs (64 to 76 atoms): 79 to 106 s each on 16 vCPUs (AMD EPYC).", "optB88-vdW single point on a slab in our DFT code, with a search for lower electronic states, 2 runs (64 to 76 atoms): 30 to 39 s each on 16 vCPUs (AMD EPYC).", "RPBE single point on a slab in our DFT code, with a search for lower electronic states, 2 runs (64 to 76 atoms): 19 to 31 s each on 16 vCPUs (AMD EPYC).", "searches for saddles and their ends with a learned potential, and not DFT (76 atoms): 7 s on one shared H100.", "rev-vdW-DF2 force constants of an adsorbate by finite differences in our DFT code, 2 runs (76 atoms): 428 to 678 s each on 16 vCPUs (AMD EPYC)."]}